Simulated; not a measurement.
{"material": "amorphous SiO₂/largely crystalline HfO₂ with an oxide layer of 50% In and 50% Nb", "family": "dipole layers between amorphous silica and largely crystalline hafnia", "design": {"dopant": "Nb", "codopant": "In", "share": 50}, "added_cations_1e14_per_cm2": {"In": 3.63, "Nb": 3.63}, "method": "Learned potentials made this structure. NEP89 quenched the two films, and PET-MAD relaxed them, and then, with every mass set to 25 u, melted the middle of the stack at 5000 K, held it at 3200 K for 4.5 ps, cooled it to 1400 K in 9 ps and then to 100 K, and relaxed it. r²SCAN at 500 eV (PAW, Γ point, dipole correction) then relaxed it for up to 12 steps, towards 0.12 eV/Å. Atoms tagged 0 stayed where the potentials put them, and those tagged 2 moved as one body. The undoped stacks' and crystalline oxides' values were calculated beforehand in the DFT code, with the same PAW files. A threshold shift is the vacuum step of a blank, which is the same stack with a layer of HfO₂, less this stack's.", "check_against_measurements": "This method missed its check: for six elements, differences between mean shifts were 0.32 V off, where 0.25 was allowed and predicting no change gives 0.44. That supports a large change's direction, and not its size. The other quantities are unchecked. No measured shift was compared for In. No measured shift was compared for Nb.", "limits": "There is no silicon channel, gate metal or fixed charge, and the layer was put at the interface by hand. The potentials have no explicit long-range electrostatics. PET-MAD's energies favour large dipoles more than r²SCAN's do, so it probably exaggerates differences between layers. The slab's free faces can set its gap. The melt's height is fixed by an assumed volume for each oxide, which the added thickness mostly repeats.", "note": "This is one small glass. Its step scatters from glass to glass by 0.6 to 1.2 V, depending on the layer, so only the mean of many is a prediction. A state's shares are as the DFT code divides it among the atoms, and another division would give other shares.", "zero_of_the_shifts": "The blank only adds HfO₂ to HfO₂, which should shift nothing, yet its vacuum step lies 0.26 ± 0.05 V from that of the stack with no layer, for an unknown cause. So the zero of these shifts is unsure by about that much, and those from the blank were mostly more negative than the measured ones. This layer's mean shift is negative from the blank and positive from the stack with no layer, so the calculation doesn't show which way it moves a threshold.", "threshold_shift_of_all_cells_V": {"mean": -0.036, "standard_error": 0.068, "cells": 126, "mean_from_the_stack_with_no_layer": 0.229}, "r2SCAN": {"vacuum_step_hafnia_less_silica_eV": -1.225, "slab_gap_eV": 2.939, "highest_filled_state_shares": {"O": 0.94, "Si": 0.0, "Hf": 0.04, "In": 0.01, "Nb": 0.01}, "lowest_empty_state_shares": {"O": 0.33, "Si": 0.02, "Hf": 0.02, "In": 0.06, "Nb": 0.57}, "threshold_shift_V": -0.477, "largest_force_left_eV_per_angstrom": 0.051, "dopants": {"In": {"effective_coordination_number": 4.6, "oxygen_bond_angstrom": 2.115, "share_of_its_oxygens_on_Si": 0.3, "share_of_its_oxygens_on_Hf": 0.5}, "Nb": {"effective_coordination_number": 4.86, "oxygen_bond_angstrom": 1.928, "share_of_its_oxygens_on_Si": 0.16, "share_of_its_oxygens_on_Hf": 0.63}}, "Si_O_Si_bridges": 43, "oxygens_on_one_Si": 9, "O_O_bonds": 0}, "structure_from_the_learned_potentials": {"cell_angstrom": [10.5, 10.5, 29.0], "elements": "O O O O O Si Si Si Si O Si Si O O O O O O O O Si Si O O Si Si O O O O Si O O Si Si O O Si O O Si Si Si Si O Si O O O O O O Si Si O O O Si O O O O O Si O O O O O Si O O Hf O Hf Hf Hf Hf O O O O O O O O O O O Hf O O O O O O O O O O O O O O Hf Hf Hf O O O O O Hf Hf Hf O O O O O Hf Hf Hf Hf Hf Hf O Hf O Hf Hf O O O O O Hf Hf O O Hf O O O O O O O In O O In In In O O O O O O Nb Nb O Nb O O O Nb", "tags": "011010011110010011100101011000111100001111111011100001110000000000111001221111211121211221222121121212211212212121211212122122221122111121222112111111111111111111111111", "positions_angstrom": [[1.5, 6.109, 8.422], [0.022, 1.939, 11.166], [9.314, 10.471, 12.28], [9.453, 1.032, 5.095], [10.235, 8.106, 11.89], [4.208, 8.184, 6.1], [9.647, 2.476, 5.89], [9.871, 6.585, 11.549], [0.008, 9.481, 12.618], [3.511, 9.512, 10.221], [6.838, 4.057, 9.246], [3.072, 6.487, 8.288], [7.533, 4.379, 7.791], [0.534, 5.669, 12.268], [8.498, 3.562, 5.476], [2.8, 2.696, 7.414], [2.137, 1.421, 9.682], [2.381, 1.985, 12.322], [2.351, 7.597, 11.608], [9.347, 2.106, 7.453], [7.524, 4.675, 6.205], [10.1, 8.712, 15.553], [7.769, 8.031, 7.534], [3.627, 5.082, 11.694], [6.704, 9.218, 7.563], [0.327, 7.155, 8.756], [8.461, 6.3, 12.229], [3.265, 4.152, 5.33], [8.193, 6.123, 5.82], [9.105, 8.671, 5.294], [1.535, 1.378, 11.177], [5.355, 2.92, 11.602], [9.101, 0.473, 9.615], [6.328, 1.908, 10.886], [9.963, 10.041, 5.606], [0.976, 9.902, 5.087], [5.645, 8.907, 6.378], [2.952, 1.328, 8.278], [5.704, 0.404, 10.823], [1.239, 1.501, 18.4], [7.145, 5.405, 11.923], [2.126, 8.824, 10.623], [9.137, 1.09, 11.124], [4.693, 5.672, 10.569], [9.89, 6.512, 9.92], [2.338, 2.895, 5.857], [7.805, 1.836, 11.567], [3.792, 6.701, 9.71], [5.358, 4.689, 9.471], [3.351, 7.867, 7.453], [0.69, 3.065, 5.725], [9.98, 10.101, 7.228], [4.397, 5.188, 5.968], [4.889, 10.162, 9.656], [5.851, 9.086, 8.948], [5.908, 6.351, 11.389], [5.934, 4.643, 5.765], [2.359, 10.478, 5.702], [3.961, 5.355, 7.536], [3.424, 9.337, 5.28], [2.252, 0.192, 7.334], [2.692, 1.472, 5.107], [4.458, 0.77, 8.542], [8.807, 7.499, 6.427], [10.143, 7.243, 7.29], [4.354, 6.725, 5.353], [1.108, 8.472, 9.396], [7.647, 4.563, 10.582], [6.675, 2.45, 9.366], [9.003, 0.622, 8.01], [7.481, 0.161, 7.58], [1.324, 10.093, 11.565], [3.971, 5.015, 23.484], [5.121, 3.264, 23.909], [8.089, 8.672, 19.745], [5.452, 3.171, 18.549], [0.38, 10.099, 18.482], [3.012, 8.315, 15.82], [10.371, 3.274, 23.913], [1.605, 10.2, 20.257], [4.52, 8.501, 18.146], [1.516, 3.3, 20.186], [2.679, 3.272, 23.86], [8.622, 8.178, 15.234], [5.442, 5.016, 22.095], [6.761, 3.229, 20.235], [9.317, 10.482, 19.757], [5.441, 8.517, 22.093], [10.368, 10.273, 23.908], [0.184, 3.416, 18.38], [7.926, 10.271, 23.859], [7.968, 8.521, 21.901], [5.442, 1.519, 22.09], [2.808, 4.629, 14.131], [2.676, 10.269, 23.856], [0.619, 3.864, 16.451], [1.642, 6.783, 20.246], [2.72, 1.524, 21.901], [4.036, 3.194, 20.034], [2.719, 8.523, 21.896], [0.611, 7.511, 16.072], [5.118, 10.268, 23.906], [5.116, 6.766, 23.908], [4.194, 1.402, 18.196], [5.06, 6.425, 17.765], [1.307, 10.274, 22.383], [2.764, 1.498, 19.77], [7.97, 5.02, 21.904], [10.367, 6.77, 23.909], [9.506, 5.267, 18.478], [7.924, 6.774, 23.859], [6.013, 3.011, 16.46], [6.56, 3.268, 22.383], [8.205, 1.631, 19.784], [1.31, 3.274, 22.385], [5.471, 0.03, 16.645], [7.28, 6.843, 20.202], [7.971, 1.523, 21.902], [6.738, 10.277, 20.234], [7.928, 3.271, 23.86], [2.922, 4.956, 19.817], [3.969, 8.517, 23.482], [9.219, 8.52, 23.487], [2.429, 4.546, 16.288], [6.556, 6.767, 22.384], [9.222, 5.02, 23.488], [2.675, 6.772, 23.852], [3.974, 1.517, 23.484], [4.061, 4.576, 17.895], [8.007, 4.967, 19.758], [6.558, 10.269, 22.383], [0.191, 8.523, 22.097], [6.487, 4.968, 18.437], [9.304, 3.276, 20.013], [7.722, 0.417, 15.481], [2.43, 7.305, 14.148], [9.223, 1.523, 23.488], [3.017, 8.373, 19.77], [0.192, 1.526, 22.097], [2.72, 5.018, 21.899], [1.305, 6.772, 22.38], [1.872, 8.628, 18.126], [6.756, 1.452, 18.336], [0.19, 5.022, 22.095], [4.596, 1.63, 14.274], [0.334, 9.326, 14.16], [4.098, 10.204, 19.964], [8.378, 3.306, 15.357], [6.998, 4.813, 15.296], [6.656, 4.723, 13.29], [4.17, 6.584, 19.709], [6.78, 8.852, 15.795], [0.461, 6.797, 18.089], [3.926, 3.121, 12.994], [10.185, 9.899, 16.653], [9.81, 8.231, 18.933], [3.078, 2.734, 16.243], [9.125, 2.062, 17.807], [6.386, 6.494, 16.243], [1.644, 5.069, 18.256], [2.295, 6.072, 12.845], [7.742, 1.94, 16.413], [2.741, 10.352, 15.856], [5.467, 10.217, 18.58], [4.814, 8.486, 15.21], [7.03, 8.987, 18.05], [3.341, 6.487, 16.623], [4.034, 1.169, 15.939]]}, "structure_after_r2SCAN": {"cell_angstrom": [10.5, 10.5, 29.0], "elements": "O O O O O Si Si Si Si O Si Si O O O O O O O O Si Si O O Si Si O O O O Si O O Si Si O O Si O O Si Si Si Si O Si O O O O O O Si Si O O O Si O O O O O Si O O O O O Si O O Hf O Hf Hf Hf Hf O O O O O O O O O O O Hf O O O O O O O O O O O O O O Hf Hf Hf O O O O O Hf Hf Hf O O O O O Hf Hf Hf Hf Hf Hf O Hf O Hf Hf O O O O O Hf Hf O O Hf O O O O O O O In O O In In In O O O O O O Nb Nb O Nb O O O Nb", "tags": "011010011110010011100101011000111100001111111011100001110000000000111001221111211121211221222121121212211212212121211212122122221122111121222112111111111111111111111111", "positions_angstrom": [[1.5, 6.109, 8.422], [0.056, 1.991, 11.16], [9.397, 10.528, 12.306], [9.453, 1.032, 5.095], [10.207, 8.167, 11.872], [4.208, 8.184, 6.1], [9.647, 2.476, 5.89], [9.949, 6.611, 11.592], [0.1, 9.526, 12.57], [3.533, 9.524, 10.2], [6.87, 4.034, 9.231], [3.072, 6.487, 8.288], [7.533, 4.379, 7.791], [0.624, 5.763, 12.36], [8.498, 3.562, 5.476], [2.8, 2.696, 7.414], [2.138, 1.45, 9.663], [2.456, 2.006, 12.29], [2.324, 7.628, 11.533], [9.347, 2.106, 7.453], [7.524, 4.675, 6.205], [10.517, 8.698, 15.434], [7.769, 8.031, 7.534], [3.697, 5.131, 11.622], [6.704, 9.218, 7.563], [0.335, 7.165, 8.756], [8.534, 6.253, 12.237], [3.265, 4.152, 5.33], [8.193, 6.123, 5.82], [9.105, 8.671, 5.294], [1.567, 1.423, 11.163], [5.372, 2.932, 11.468], [9.132, 0.49, 9.62], [6.374, 1.89, 10.848], [9.963, 10.041, 5.606], [0.976, 9.902, 5.087], [5.645, 8.907, 6.378], [2.952, 1.328, 8.278], [5.755, 0.387, 10.802], [1.731, 1.514, 18.247], [7.217, 5.389, 11.867], [2.131, 8.864, 10.558], [9.183, 1.122, 11.128], [4.77, 5.705, 10.508], [9.952, 6.525, 9.957], [2.338, 2.895, 5.857], [7.833, 1.842, 11.568], [3.851, 6.735, 9.673], [5.406, 4.697, 9.425], [3.351, 7.867, 7.453], [0.69, 3.065, 5.725], [9.98, 10.101, 7.228], [4.397, 5.188, 5.968], [4.91, 10.163, 9.645], [5.858, 9.074, 8.943], [5.999, 6.361, 11.329], [5.934, 4.643, 5.765], [2.359, 10.478, 5.702], [3.961, 5.355, 7.536], [3.424, 9.337, 5.28], [2.252, 0.192, 7.334], [2.692, 1.472, 5.107], [4.458, 0.77, 8.542], [8.807, 7.499, 6.427], [10.143, 7.243, 7.29], [4.354, 6.725, 5.353], [1.115, 8.51, 9.334], [7.709, 4.55, 10.535], [6.738, 2.424, 9.33], [9.003, 0.622, 8.01], [7.481, 0.161, 7.58], [1.348, 10.137, 11.479], [4.502, 5.034, 23.309], [5.652, 3.283, 23.734], [8.584, 8.679, 19.572], [5.934, 3.183, 18.378], [0.867, 10.118, 18.326], [3.493, 8.361, 15.72], [10.901, 3.293, 23.738], [2.125, 10.206, 20.076], [4.97, 8.538, 17.92], [2.033, 3.314, 20.02], [3.209, 3.291, 23.685], [9.052, 8.147, 15.093], [5.972, 5.034, 21.92], [7.262, 3.242, 20.051], [9.802, 10.497, 19.583], [5.971, 8.536, 21.918], [10.898, 10.292, 23.733], [0.663, 3.409, 18.235], [8.456, 10.29, 23.683], [8.498, 8.54, 21.726], [5.972, 1.537, 21.915], [3.028, 4.678, 14.047], [3.207, 10.288, 23.68], [1.07, 3.862, 16.316], [2.154, 6.805, 20.069], [3.251, 1.543, 21.725], [4.547, 3.211, 19.873], [3.249, 8.541, 21.721], [1.043, 7.504, 15.916], [5.649, 10.286, 23.73], [5.646, 6.784, 23.733], [4.677, 1.412, 18.041], [5.543, 6.44, 17.586], [1.837, 10.292, 22.207], [3.265, 1.522, 19.602], [8.5, 5.038, 21.728], [10.897, 6.789, 23.734], [9.989, 5.289, 18.327], [8.455, 6.793, 23.684], [6.436, 2.972, 16.272], [7.09, 3.287, 22.208], [8.698, 1.648, 19.606], [1.84, 3.293, 22.21], [5.993, 0.093, 16.464], [7.768, 6.855, 20.024], [8.501, 1.542, 21.727], [7.238, 10.293, 20.047], [8.459, 3.29, 23.685], [3.433, 4.982, 19.65], [4.499, 8.536, 23.306], [9.75, 8.539, 23.311], [2.87, 4.564, 16.16], [7.086, 6.786, 22.209], [9.753, 5.039, 23.312], [3.205, 6.791, 23.676], [4.505, 1.536, 23.309], [4.555, 4.602, 17.744], [8.492, 4.984, 19.579], [7.088, 10.288, 22.208], [0.721, 8.541, 21.921], [6.991, 4.97, 18.235], [9.801, 3.287, 19.853], [8.256, 0.386, 15.274], [2.877, 7.385, 14.019], [9.753, 1.542, 23.312], [3.513, 8.396, 19.588], [0.723, 1.545, 21.922], [3.25, 5.036, 21.723], [1.835, 6.79, 22.205], [2.356, 8.644, 17.94], [7.241, 1.463, 18.162], [0.721, 5.04, 21.919], [4.91, 1.591, 14.046], [0.669, 9.364, 14.036], [4.619, 10.211, 19.795], [8.768, 3.268, 15.156], [7.31, 4.72, 15.143], [6.7, 4.658, 13.2], [4.675, 6.62, 19.536], [7.222, 8.85, 15.613], [0.937, 6.802, 17.928], [4.038, 3.129, 12.94], [10.608, 9.878, 16.537], [10.318, 8.233, 18.824], [3.577, 2.775, 16.077], [9.596, 2.07, 17.629], [6.799, 6.477, 16.032], [2.12, 5.071, 18.121], [2.449, 6.142, 12.799], [8.208, 1.886, 16.228], [3.194, 10.393, 15.786], [5.967, 10.232, 18.405], [5.262, 8.543, 15.038], [7.492, 8.964, 17.88], [3.806, 6.509, 16.474], [4.507, 1.188, 15.767]]}, "run_times": ["melt and quench of 2 cells with the learned potential PET-MAD, 64 runs (168 atoms): 4,223 to 6,777 s each on 4 vCPUs (AMD EPYC).", "r²SCAN relaxation, 127 runs (168 atoms): 143 to 1,041 s each on 16 vCPUs (AMD EPYC, Intel Xeon).", "HSE06 single point, 4 runs (168 atoms): 606 to 761 s each on 16 vCPUs (AMD EPYC, Intel Xeon)."]}